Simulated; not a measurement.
{"formula": "Sc3RhGa3Si2", "space_group": "P-62m", "property": "plasma frequency and Fermi velocity", "method": {"name": "r²SCAN", "program": "The DFT code and BoltzTraP2 26.3.1", "known_error": "In our tests on 28 metals, its plasma frequencies missed the measured ones by 13% in the median and were mostly too high, most of all in the magnets Fe and FeSn, at 1.7 and 2.6 times the measured."}, "notes": ["BoltzTraP2 interpolated the bands from 126 irreducible k-points. The sums over the Fermi surface are at 300 K, without spin–orbit coupling. The plasma frequency is Drude's, unscreened. All electrons are taken to have one mean free path λ, which isn't calculated. Correlations that make electrons heavier are left out."], "structure": {"cell": {"a": 6.57, "c": 4.034}, "sites": [["Sc", "3f", 0.4168, 0, 0], ["Rh", "1a", 0, 0, 0], ["Ga", "3g", 0.7549, 0, 0.5], ["Si", "2d", "1/3", "2/3", 0.5]], "relaxed_in": "r²SCAN", "starting_structure": "a calculated one from the Alexandria database"}, "values": {"plasma_frequency_eV": 2.86, "rms_fermi_velocity_1e5_m_per_s": 4.43, "resistivity_times_mean_free_path_1e-16_ohm_m2": 28.2, "lowest_plasma_frequency_eV": 2.81, "highest_plasma_frequency_eV": 2.95, "resistivity_times_mean_free_path_along_best_axis_1e-16_ohm_m2": 22.7, "resistivity_times_mean_free_path_along_worst_axis_1e-16_ohm_m2": 32.1}, "ground_state": {"method": "r²SCAN", "program": "dft", "energy_above_hull_meV_per_atom": 0, "magnetic_order": "none"}, "notes_on_the_results": {"notes": ["The plasma frequency is 2.81 eV in the ab plane and 2.95 along c, with a root mean square of 2.86. On their own k-mesh, these sums have 0.27 states per eV and atom at the Fermi level.", "The resistivity times λ is 32.1 × 10⁻¹⁶ Ω m² in the ab plane and 22.7 along c, with a harmonic mean of 28.2."]}, "run_times": {"this_property": ["r²SCAN single point with band energies, 2 runs (9 atoms, 360 k-points): 18 s (bands at 56 k-points) and 26 s (bands at 126 k-points) on 4 vCPUs (AMD EPYC).", "r²SCAN single point with band energies (9 atoms, 360 k-points, bands at 320 k-points): 15 s on 16 vCPUs (AMD EPYC).", "BoltzTraP2, band interpolation and Boltzmann transport, 2 runs (9 atoms, 6 bands): 3 s (126 irreducible k-points) and 4 s (56 irreducible k-points) on 4 vCPUs (Intel Xeon).", "Together these used 7.4 vCPU-minutes."]}}